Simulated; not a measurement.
{"material": "amorphous In₀.₆La₀.₄O₁.₅ on GaN", "family": "amorphous insulators on GaN and silicon carbide", "design": {"channel": "GaN", "host": "In", "guest": "La", "share": 0.4, "nitrogen": 0}, "what": "one periodic stack of amorphous In₀.₆La₀.₄O₁.₅ and GaN(0001), with two interfaces", "formula": "Ga120In26La18H18N120O75", "method": "Quenched from the melt with the learned potential PET-MAD, and partly relaxed in r²SCAN with the channel's inner planes held. The barriers use this stack's line-up, HSE06 edges for the channel, and dielectric-dependent PBE0 edges for the vibrating glass. The channel is two mirrored halves, whose backs are capped with hydrogen and face each other across a gap.", "check_against_measurements": {"summary": "Barriers for holes were compared with 18 photoemission values from three groups, mostly of simple oxides on GaN. A change of insulator within one group's values was 0.63 eV off, against 1.03 eV for predicting no change, but among the metal oxides alone it was hardly better than predicting no change. Barriers for electrons failed the same check (1.6 eV off, no better than no change), and oxynitrides, the interface's own dipole and the other properties are unchecked.", "properties": {"barrier for holes": {"bar": "missed, with an error in a change of 0.63 eV, where 0.5 was allowed and predicting no change gives 1.03", "least_change_taken_as_resolved": "0.65 eV"}}, "failed": {"barrier for electrons": "an error in a change of 1.63 eV, against a bar of 0.50 and 1.60 for predicting no change"}}, "known_limit": "Against 12 measured cases on GaN and SiC, ten of this method's conduction edges were within about 0.8 eV, as often high as low. MgO's was about 3 eV too low, and that of an oxide of Al and Ti 1.5 eV too high. So a change in the barrier for electrons between insulators was no better than predicting none.", "caveats": ["By our own rule, a cell is partly crystallised if its cations' strongest Bragg peak is over half a perfect crystal's. Glassy ones have 0.15 to 0.4 of it, and some lie between.", "The hybrid's gaps of these glasses can miss those of real films by about 2 eV either way. Silica's is 9.9 eV against a measured 8.9 (Afanas'ev and Stesmans, 2000), and MgO's barriers on GaN are 2.3 eV for holes and 0.1 for electrons, against a measured 1.2 and 2.8 (Supardan and colleagues, 2019)."], "quench_ps": 13.8, "partly_crystallised": false, "strongest_bragg_peak_of_the_cations": 0.288, "barriers_ev": {"electrons": -0.896, "holes": 1.309}, "r2scan_gap_at_one_k_point_ev": 1.69, "largest_force_left_ev_angstrom": 0.113, "structure_from_learned_potential": {"lattice_angstrom": [[9.567, 5.524, 0.0], [-9.567, 5.524, 0.0], [0.0, 0.0, 47.646]], "sites_fractional": [["Ga", 0.9997, 0.5001, 0.589], ["Ga", 0.1713, 0.8394, 0.5898], ["Ga", 0.0011, 0.9982, 0.5887], ["Ga", 0.1581, 0.326, 0.5883], ["Ga", 0.3303, 0.6599, 0.5891], ["Ga", 0.3366, 0.1781, 0.5892], ["Ga", 0.5052, 0.5029, 0.5873], ["Ga", 0.6642, 0.8309, 0.5893], ["Ga", 0.4971, 0.9997, 0.588], ["Ga", 0.6661, 0.3325, 0.5879], ["Ga", 0.8384, 0.6689, 0.5911], ["Ga", 0.8294, 0.1654, 0.5881], ["N", 0.1676, 0.6687, 0.5761], ["N", 0.3342, 0.0071, 0.5756], ["N", 0.1641, 0.1643, 0.5747], ["N", 0.3307, 0.4936, 0.5755], ["N", 0.4972, 0.8304, 0.5757], ["N", 0.5037, 0.3369, 0.5742], ["N", 0.6734, 0.671, 0.5755], ["N", 0.8321, 0.9988, 0.576], ["N", 0.6645, 0.1654, 0.5749], ["N", 0.8335, 0.5011, 0.5758], ["N", 0.0014, 0.8318, 0.5757], ["N", 0.9953, 0.3322, 0.5749], ["Ga", 0.1669, 0.6673, 0.5349], ["Ga", 0.333, 0.0011, 0.5347], ["Ga", 0.1665, 0.1662, 0.5343], ["Ga", 0.3328, 0.499, 0.5346], ["Ga", 0.4997, 0.8327, 0.5347], ["Ga", 0.5002, 0.3334, 0.5339], ["Ga", 0.6686, 0.6677, 0.5346], ["Ga", 0.8333, 0.9996, 0.5348], ["Ga", 0.6664, 0.1666, 0.5342], ["Ga", 0.8335, 0.5007, 0.5349], ["Ga", 0.9999, 0.8326, 0.5349], ["Ga", 0.9995, 0.3334, 0.5343], ["N", 0.0, 0.5, 0.5209], ["N", 0.1667, 0.8333, 0.5209], ["N", 0.0, 0.0, 0.5209], ["N", 0.1667, 0.3333, 0.5209], ["N", 0.3333, 0.6667, 0.5209], ["N", 0.3333, 0.1667, 0.5209], ["N", 0.5, 0.5, 0.5209], ["N", 0.6667, 0.8333, 0.5209], ["N", 0.5, 0.0, 0.5209], ["N", 0.6667, 0.3333, 0.5209], ["N", 0.8333, 0.6667, 0.5209], ["N", 0.8333, 0.1667, 0.5209], ["Ga", 0.0, 0.5, 0.4799], ["Ga", 0.1667, 0.8333, 0.4799], ["Ga", 0.0, 0.0, 0.4799], ["Ga", 0.1667, 0.3333, 0.4799], ["Ga", 0.3333, 0.6667, 0.4799], ["Ga", 0.3333, 0.1667, 0.4799], ["Ga", 0.5, 0.5, 0.4799], ["Ga", 0.6667, 0.8333, 0.4799], ["Ga", 0.5, 0.0, 0.4799], ["Ga", 0.6667, 0.3333, 0.4799], ["Ga", 0.8333, 0.6667, 0.4799], ["Ga", 0.8333, 0.1667, 0.4799], ["N", 0.1667, 0.6667, 0.4664], ["N", 0.3333, 1.0, 0.4664], ["N", 0.1667, 0.1667, 0.4664], ["N", 0.3333, 0.5, 0.4664], ["N", 0.5, 0.8333, 0.4664], ["N", 0.5, 0.3333, 0.4664], ["N", 0.6667, 0.6667, 0.4664], ["N", 0.8333, 1.0, 0.4664], ["N", 0.6667, 0.1667, 0.4664], ["N", 0.8333, 0.5, 0.4664], ["N", 0.0, 0.8333, 0.4664], ["N", 1.0, 0.3333, 0.4664], ["Ga", 0.1667, 0.6667, 0.4253], ["Ga", 0.3333, 1.0, 0.4253], ["Ga", 0.1667, 0.1667, 0.4253], ["Ga", 0.3333, 0.5, 0.4253], ["Ga", 0.5, 0.8333, 0.4253], ["Ga", 0.5, 0.3333, 0.4253], ["Ga", 0.6667, 0.6667, 0.4253], ["Ga", 0.8333, 1.0, 0.4253], ["Ga", 0.6667, 0.1667, 0.4253], ["Ga", 0.8333, 0.5, 0.4253], ["Ga", 0.0, 0.8333, 0.4253], ["Ga", 1.0, 0.3333, 0.4253], ["N", 0.0, 0.5, 0.4119], ["N", 0.1667, 0.8333, 0.4119], ["N", 0.0, 0.0, 0.4119], ["N", 0.1667, 0.3333, 0.4119], ["N", 0.3333, 0.6667, 0.4119], ["N", 0.3333, 0.1667, 0.4119], ["N", 0.5, 0.5, 0.4119], ["N", 0.6667, 0.8333, 0.4119], ["N", 0.5, 0.0, 0.4119], ["N", 0.6667, 0.3333, 0.4119], ["N", 0.8333, 0.6667, 0.4119], ["N", 0.8333, 0.1667, 0.4119], ["Ga", 0.0, 0.5, 0.3708], ["Ga", 0.1667, 0.8333, 0.3708], ["Ga", 0.0, 0.0, 0.3708], ["Ga", 0.1667, 0.3333, 0.3708], ["Ga", 0.3333, 0.6667, 0.3708], ["Ga", 0.3333, 0.1667, 0.3708], ["Ga", 0.5, 0.5, 0.3708], ["Ga", 0.6667, 0.8333, 0.3708], ["Ga", 0.5, 0.0, 0.3708], ["Ga", 0.6667, 0.3333, 0.3708], ["Ga", 0.8333, 0.6667, 0.3708], ["Ga", 0.8333, 0.1667, 0.3708], ["N", 0.1667, 0.6667, 0.3574], ["N", 0.3333, 1.0, 0.3574], ["N", 0.1667, 0.1667, 0.3574], ["N", 0.3333, 0.5, 0.3574], ["N", 0.5, 0.8333, 0.3574], ["N", 0.5, 0.3333, 0.3574], ["N", 0.6667, 0.6667, 0.3574], ["N", 0.8333, 1.0, 0.3574], ["N", 0.6667, 0.1667, 0.3574], ["N", 0.8333, 0.5, 0.3574], ["N", 0.0, 0.8333, 0.3574], ["N", 1.0, 0.3333, 0.3574], ["H", 0.3333, 1.0, 0.336], ["H", 0.1667, 0.1667, 0.336], ["H", 0.3333, 0.5, 0.336], ["H", 0.5, 0.8333, 0.336], ["H", 0.6667, 0.6667, 0.336], ["H", 0.6667, 0.1667, 0.336], ["H", 0.8333, 0.5, 0.336], ["H", 0.0, 0.8333, 0.336], ["H", 1.0, 0.3333, 0.336], ["Ga", 0.998, 0.4969, 0.9988], ["Ga", 0.167, 0.827, 0.9992], ["Ga", 0.002, 0.9979, 0.998], ["Ga", 0.1703, 0.3381, 0.0011], ["Ga", 0.334, 0.6666, 0.0015], ["Ga", 0.3324, 0.1655, 0.0007], ["Ga", 0.5065, 0.4996, 0.0026], ["Ga", 0.6644, 0.8316, 0.0013], ["Ga", 0.5004, 0.0004, 0.9987], ["Ga", 0.6688, 0.3319, 0.0011], ["Ga", 0.8345, 0.6682, 0.002], ["Ga", 0.8389, 0.1663, 0.997], ["N", 0.1645, 0.661, 0.0137], ["N", 0.3328, 0.9977, 0.0131], ["N", 0.1644, 0.1663, 0.0129], ["N", 0.3386, 0.5014, 0.0143], ["N", 0.4996, 0.8349, 0.0139], ["N", 0.5011, 0.3295, 0.0144], ["N", 0.669, 0.6685, 0.0151], ["N", 0.8359, 0.9992, 0.0123], ["N", 0.6709, 0.1647, 0.0124], ["N", 0.8341, 0.5002, 0.0138], ["N", 0.0042, 0.8351, 0.0133], ["N", 0.0, 0.3326, 0.0131], ["Ga", 0.1658, 0.6657, 0.0544], ["Ga", 0.3335, 0.9993, 0.054], ["Ga", 0.1659, 0.1662, 0.0541], ["Ga", 0.3338, 0.5002, 0.055], ["Ga", 0.5, 0.834, 0.0546], ["Ga", 0.5001, 0.3323, 0.055], ["Ga", 0.6672, 0.6673, 0.0553], ["Ga", 0.8345, 0.0008, 0.0537], ["Ga", 0.6676, 0.1657, 0.0537], ["Ga", 0.8339, 0.4999, 0.0546], ["Ga", 0.0014, 0.8346, 0.0542], ["Ga", 0.9992, 0.3331, 0.054], ["N", 0.0, 0.5, 0.0679], ["N", 0.1667, 0.8333, 0.0679], ["N", 0.0, 0.0, 0.0679], ["N", 0.1667, 0.3333, 0.0679], ["N", 0.3333, 0.6667, 0.0679], ["N", 0.3333, 0.1667, 0.0679], ["N", 0.5, 0.5, 0.0679], ["N", 0.6667, 0.8333, 0.0679], ["N", 0.5, 0.0, 0.0679], ["N", 0.6667, 0.3333, 0.0679], ["N", 0.8333, 0.6667, 0.0679], ["N", 0.8333, 0.1667, 0.0679], ["Ga", 0.0, 0.5, 0.109], ["Ga", 0.1667, 0.8333, 0.109], ["Ga", 0.0, 0.0, 0.109], ["Ga", 0.1667, 0.3333, 0.109], ["Ga", 0.3333, 0.6667, 0.109], ["Ga", 0.3333, 0.1667, 0.109], ["Ga", 0.5, 0.5, 0.109], ["Ga", 0.6667, 0.8333, 0.109], ["Ga", 0.5, 0.0, 0.109], ["Ga", 0.6667, 0.3333, 0.109], ["Ga", 0.8333, 0.6667, 0.109], ["Ga", 0.8333, 0.1667, 0.109], ["N", 0.1667, 0.6667, 0.1225], ["N", 0.3333, 1.0, 0.1225], ["N", 0.1667, 0.1667, 0.1225], ["N", 0.3333, 0.5, 0.1225], ["N", 0.5, 0.8333, 0.1225], ["N", 0.5, 0.3333, 0.1225], ["N", 0.6667, 0.6667, 0.1225], ["N", 0.8333, 1.0, 0.1225], ["N", 0.6667, 0.1667, 0.1225], ["N", 0.8333, 0.5, 0.1225], ["N", 0.0, 0.8333, 0.1225], ["N", 1.0, 0.3333, 0.1225], ["Ga", 0.1667, 0.6667, 0.1635], ["Ga", 0.3333, 1.0, 0.1635], ["Ga", 0.1667, 0.1667, 0.1635], ["Ga", 0.3333, 0.5, 0.1635], ["Ga", 0.5, 0.8333, 0.1635], ["Ga", 0.5, 0.3333, 0.1635], ["Ga", 0.6667, 0.6667, 0.1635], ["Ga", 0.8333, 1.0, 0.1635], ["Ga", 0.6667, 0.1667, 0.1635], ["Ga", 0.8333, 0.5, 0.1635], ["Ga", 0.0, 0.8333, 0.1635], ["Ga", 1.0, 0.3333, 0.1635], ["N", 0.0, 0.5, 0.177], ["N", 0.1667, 0.8333, 0.177], ["N", 0.0, 0.0, 0.177], ["N", 0.1667, 0.3333, 0.177], ["N", 0.3333, 0.6667, 0.177], ["N", 0.3333, 0.1667, 0.177], ["N", 0.5, 0.5, 0.177], ["N", 0.6667, 0.8333, 0.177], ["N", 0.5, 0.0, 0.177], ["N", 0.6667, 0.3333, 0.177], ["N", 0.8333, 0.6667, 0.177], ["N", 0.8333, 0.1667, 0.177], ["Ga", 0.0, 0.5, 0.218], ["Ga", 0.1667, 0.8333, 0.218], ["Ga", 0.0, 0.0, 0.218], ["Ga", 0.1667, 0.3333, 0.218], ["Ga", 0.3333, 0.6667, 0.218], ["Ga", 0.3333, 0.1667, 0.218], ["Ga", 0.5, 0.5, 0.218], ["Ga", 0.6667, 0.8333, 0.218], ["Ga", 0.5, 0.0, 0.218], ["Ga", 0.6667, 0.3333, 0.218], ["Ga", 0.8333, 0.6667, 0.218], ["Ga", 0.8333, 0.1667, 0.218], ["N", 0.1667, 0.6667, 0.2315], ["N", 0.3333, 1.0, 0.2315], ["N", 0.1667, 0.1667, 0.2315], ["N", 0.3333, 0.5, 0.2315], ["N", 0.5, 0.8333, 0.2315], ["N", 0.5, 0.3333, 0.2315], ["N", 0.6667, 0.6667, 0.2315], ["N", 0.8333, 1.0, 0.2315], ["N", 0.6667, 0.1667, 0.2315], ["N", 0.8333, 0.5, 0.2315], ["N", 0.0, 0.8333, 0.2315], ["N", 1.0, 0.3333, 0.2315], ["H", 0.3333, 1.0, 0.2529], ["H", 0.1667, 0.1667, 0.2529], ["H", 0.3333, 0.5, 0.2529], ["H", 0.5, 0.8333, 0.2529], ["H", 0.6667, 0.6667, 0.2529], ["H", 0.6667, 0.1667, 0.2529], ["H", 0.8333, 0.5, 0.2529], ["H", 0.0, 0.8333, 0.2529], ["H", 1.0, 0.3333, 0.2529], ["O", 0.4471, 0.1243, 0.6774], ["In", 0.4733, 0.8204, 0.6472], ["O", 0.1358, 0.4221, 0.6801], ["In", 0.9577, 0.327, 0.8707], ["O", 0.6752, 0.4426, 0.9079], ["O", 0.9979, 0.9862, 0.6273], ["O", 0.3409, 0.8454, 0.9102], ["O", 0.4283, 0.6494, 0.9104], ["O", 0.8156, 0.8303, 0.7138], ["O", 0.0024, 0.9908, 0.9577], ["O", 0.5828, 0.8461, 0.7378], ["O", 0.3219, 0.0096, 0.8628], ["O", 0.2853, 0.7439, 0.7403], ["O", 0.9651, 0.1327, 0.8846], ["In", 0.8301, 0.5234, 0.94], ["O", 0.1842, 0.3689, 0.9626], ["O", 0.0019, 0.5741, 0.7045], ["In", 0.8369, 0.9931, 0.6463], ["O", 0.6588, 0.8344, 0.6289], ["In", 0.9457, 0.859, 0.8019], ["O", 0.9252, 0.9064, 0.8442], ["O", 0.354, 0.3519, 0.9124], ["O", 0.5685, 0.5053, 0.8536], ["O", 0.8008, 0.7872, 0.8996], ["O", 0.0479, 0.5523, 0.7832], ["La", 0.7012, 0.2078, 0.8288], ["In", 0.3026, 0.5435, 0.7701], ["O", 0.8021, 0.3058, 0.6757], ["O", 0.5685, 0.9436, 0.8412], ["La", 0.4076, 0.9375, 0.7096], ["O", 0.811, 0.1548, 0.6278], ["O", 0.2811, 0.4786, 0.7288], ["In", 0.5647, 0.195, 0.767], ["La", 0.5614, 0.4628, 0.8062], ["O", 0.2651, 0.2713, 0.8546], ["O", 0.9503, 0.1148, 0.6804], ["La", 0.344, 0.4993, 0.8731], ["O", 0.7072, 0.3675, 0.7915], ["O", 0.1364, 0.07, 0.8046], ["In", 0.4736, 0.2799, 0.7055], ["O", 0.0119, 0.7953, 0.763], ["O", 0.5314, 0.5281, 0.6254], ["O", 0.3398, 0.6654, 0.9627], ["O", 0.2627, 0.6553, 0.8585], ["La", 0.0578, 0.6783, 0.6573], ["O", 0.658, 0.3244, 0.6268], ["La", 0.7513, 0.9368, 0.8716], ["In", 0.8295, 0.3826, 0.7164], ["In", 0.2509, 0.1814, 0.7678], ["O", 0.3378, 0.229, 0.626], ["O", 0.3352, 0.6388, 0.6274], ["In", 0.6735, 0.4965, 0.6467], ["O", 0.9799, 0.4902, 0.9601], ["O", 0.486, 0.2178, 0.8227], ["O", 0.7533, 0.5099, 0.7374], ["O", 0.1715, 0.8068, 0.9612], ["O", 0.5252, 0.498, 0.9641], ["O", 0.7981, 0.6445, 0.8063], ["In", 0.6266, 0.1574, 0.6529], ["O", 0.8542, 0.659, 0.6308], ["La", 0.3299, 0.4303, 0.6507], ["O", 0.8625, 0.1706, 0.9582], ["La", 0.6873, 0.1719, 0.9278], ["In", 0.8129, 0.826, 0.9413], ["O", 0.1169, 0.4138, 0.8999], ["La", 0.7687, 0.0251, 0.7159], ["La", 0.5846, 0.8562, 0.7867], ["O", 0.6168, 0.1952, 0.725], ["O", 0.1637, 0.905, 0.6977], ["O", 0.127, 0.3075, 0.6265], ["O", 0.8321, 0.9503, 0.7843], ["O", 0.0024, 0.4972, 0.6276], ["In", 0.1174, 0.2707, 0.7101], ["In", 0.066, 0.1237, 0.8457], ["O", 0.6503, 0.8191, 0.9627], ["La", 0.9559, 0.1935, 0.7805], ["In", 0.4998, 0.327, 0.94], ["In", 0.3929, 0.868, 0.8679], ["O", 0.3208, 0.6987, 0.7976], ["O", 0.4909, 0.9945, 0.6266], ["In", 0.1228, 0.6149, 0.8258], ["O", 0.3122, 0.7503, 0.6793], ["O", 0.0784, 0.1039, 0.7404], ["In", 0.3715, 0.508, 0.9431], ["O", 0.583, 0.4785, 0.6862], ["O", 0.3448, 0.025, 0.7745], ["La", 0.4609, 0.2639, 0.8741], ["O", 0.6853, 0.1038, 0.7833], ["O", 0.6138, 0.9735, 0.6778], ["O", 0.6591, 0.9624, 0.9109], ["O", 0.2798, 0.2549, 0.6899], ["In", 0.497, 0.8332, 0.9377], ["O", 0.4487, 0.2986, 0.7504], ["O", 0.974, 0.6387, 0.9071], ["La", 0.8195, 0.6209, 0.8728], ["In", 0.8684, 0.5598, 0.7743], ["La", 0.6219, 0.6308, 0.7282], ["In", 0.1983, 0.7841, 0.7736], ["La", 0.0546, 0.2001, 0.9316], ["O", 0.5233, 0.6103, 0.7751], ["In", 0.1945, 0.5891, 0.7091], ["O", 0.9347, 0.2698, 0.7334], ["O", 0.8325, 0.6773, 0.9635], ["O", 0.1801, 0.8588, 0.6283], ["La", 0.1549, 0.6185, 0.9263], ["La", 0.2551, 0.9812, 0.9318], ["O", 0.4719, 0.1561, 0.9143], ["In", 0.017, 0.8932, 0.7249], ["O", 0.7415, 0.2204, 0.8771], ["O", 0.9377, 0.2111, 0.8307], ["O", 0.5012, 0.0027, 0.96], ["O", 0.6728, 0.3358, 0.9621], ["In", 0.9729, 0.3243, 0.6507], ["O", 0.9366, 0.479, 0.847], ["O", 0.1395, 0.812, 0.8151], ["In", 0.2936, 0.0266, 0.8203], ["O", 0.2111, 0.3385, 0.7848], ["O", 0.3248, 0.1699, 0.9623], ["La", 0.2063, 0.0558, 0.6554]]}, "structure_after_r2scan": {"lattice_angstrom": [[9.567, 5.524, 0.0], [-9.567, 5.524, 0.0], [0.0, 0.0, 47.646]], "sites_fractional": [["Ga", 0.9994, 0.5008, 0.5888], ["Ga", 0.1715, 0.8395, 0.5896], ["Ga", 0.001, 0.9974, 0.5883], ["Ga", 0.1573, 0.3253, 0.5878], ["Ga", 0.3302, 0.6588, 0.5889], ["Ga", 0.3356, 0.1768, 0.5893], ["Ga", 0.5048, 0.5024, 0.5871], ["Ga", 0.6644, 0.8305, 0.5894], ["Ga", 0.4966, 0.998, 0.5878], ["Ga", 0.6662, 0.3306, 0.5883], ["Ga", 0.8375, 0.6685, 0.5907], ["Ga", 0.8295, 0.1637, 0.588], ["N", 0.1678, 0.6686, 0.5761], ["N", 0.3345, 0.007, 0.5756], ["N", 0.1642, 0.1639, 0.5745], ["N", 0.3305, 0.4926, 0.5753], ["N", 0.4972, 0.8292, 0.5757], ["N", 0.504, 0.3358, 0.5746], ["N", 0.6727, 0.6704, 0.5754], ["N", 0.832, 0.9979, 0.5759], ["N", 0.6646, 0.1643, 0.5751], ["N", 0.8323, 0.5001, 0.5759], ["N", 0.0012, 0.831, 0.5756], ["N", 0.9944, 0.3322, 0.5749], ["Ga", 0.167, 0.6674, 0.5349], ["Ga", 0.3331, 0.0012, 0.5347], ["Ga", 0.1666, 0.1662, 0.5342], ["Ga", 0.3329, 0.4989, 0.5344], ["Ga", 0.4998, 0.8326, 0.5346], ["Ga", 0.5003, 0.3332, 0.5341], ["Ga", 0.6685, 0.6678, 0.5345], ["Ga", 0.8332, 0.9995, 0.5346], ["Ga", 0.6664, 0.1666, 0.5342], ["Ga", 0.8331, 0.5005, 0.5348], ["Ga", 0.9999, 0.8324, 0.5347], ["Ga", 0.9992, 0.3334, 0.5342], ["N", 0.0, 0.5, 0.5209], ["N", 0.1667, 0.8333, 0.5209], ["N", 0.0, 0.0, 0.5209], ["N", 0.1667, 0.3333, 0.5209], ["N", 0.3333, 0.6667, 0.5209], ["N", 0.3333, 0.1667, 0.5209], ["N", 0.5, 0.5, 0.5209], ["N", 0.6667, 0.8333, 0.5209], ["N", 0.5, 0.0, 0.5209], ["N", 0.6667, 0.3333, 0.5209], ["N", 0.8333, 0.6667, 0.5209], ["N", 0.8333, 0.1667, 0.5209], ["Ga", 0.0, 0.5, 0.4799], ["Ga", 0.1667, 0.8333, 0.4799], ["Ga", 0.0, 0.0, 0.4799], ["Ga", 0.1667, 0.3333, 0.4799], ["Ga", 0.3333, 0.6667, 0.4799], ["Ga", 0.3333, 0.1667, 0.4799], ["Ga", 0.5, 0.5, 0.4799], ["Ga", 0.6667, 0.8333, 0.4799], ["Ga", 0.5, 0.0, 0.4799], ["Ga", 0.6667, 0.3333, 0.4799], ["Ga", 0.8333, 0.6667, 0.4799], ["Ga", 0.8333, 0.1667, 0.4799], ["N", 0.1667, 0.6667, 0.4664], ["N", 0.3333, 1.0, 0.4664], ["N", 0.1667, 0.1667, 0.4664], ["N", 0.3333, 0.5, 0.4664], ["N", 0.5, 0.8333, 0.4664], ["N", 0.5, 0.3333, 0.4664], ["N", 0.6667, 0.6667, 0.4664], ["N", 0.8333, 1.0, 0.4664], ["N", 0.6667, 0.1667, 0.4664], ["N", 0.8333, 0.5, 0.4664], ["N", 0.0, 0.8333, 0.4664], ["N", 1.0, 0.3333, 0.4664], ["Ga", 0.1667, 0.6667, 0.4253], ["Ga", 0.3333, 1.0, 0.4253], ["Ga", 0.1667, 0.1667, 0.4253], ["Ga", 0.3333, 0.5, 0.4253], ["Ga", 0.5, 0.8333, 0.4253], ["Ga", 0.5, 0.3333, 0.4253], ["Ga", 0.6667, 0.6667, 0.4253], ["Ga", 0.8333, 1.0, 0.4253], ["Ga", 0.6667, 0.1667, 0.4253], ["Ga", 0.8333, 0.5, 0.4253], ["Ga", 0.0, 0.8333, 0.4253], ["Ga", 1.0, 0.3333, 0.4253], ["N", 0.0, 0.5, 0.4119], ["N", 0.1667, 0.8333, 0.4119], ["N", 0.0, 0.0, 0.4119], ["N", 0.1667, 0.3333, 0.4119], ["N", 0.3333, 0.6667, 0.4119], ["N", 0.3333, 0.1667, 0.4119], ["N", 0.5, 0.5, 0.4119], ["N", 0.6667, 0.8333, 0.4119], ["N", 0.5, 0.0, 0.4119], ["N", 0.6667, 0.3333, 0.4119], ["N", 0.8333, 0.6667, 0.4119], ["N", 0.8333, 0.1667, 0.4119], ["Ga", 0.0, 0.5, 0.3708], ["Ga", 0.1667, 0.8333, 0.3708], ["Ga", 0.0, 0.0, 0.3708], ["Ga", 0.1667, 0.3333, 0.3708], ["Ga", 0.3333, 0.6667, 0.3708], ["Ga", 0.3333, 0.1667, 0.3708], ["Ga", 0.5, 0.5, 0.3708], ["Ga", 0.6667, 0.8333, 0.3708], ["Ga", 0.5, 0.0, 0.3708], ["Ga", 0.6667, 0.3333, 0.3708], ["Ga", 0.8333, 0.6667, 0.3708], ["Ga", 0.8333, 0.1667, 0.3708], ["N", 0.1667, 0.6667, 0.3574], ["N", 0.3333, 1.0, 0.3574], ["N", 0.1667, 0.1667, 0.3574], ["N", 0.3333, 0.5, 0.3574], ["N", 0.5, 0.8333, 0.3574], ["N", 0.5, 0.3333, 0.3574], ["N", 0.6667, 0.6667, 0.3574], ["N", 0.8333, 1.0, 0.3574], ["N", 0.6667, 0.1667, 0.3574], ["N", 0.8333, 0.5, 0.3574], ["N", 0.0, 0.8333, 0.3574], ["N", 1.0, 0.3333, 0.3574], ["H", 0.3333, 1.0, 0.336], ["H", 0.1667, 0.1667, 0.336], ["H", 0.3333, 0.5, 0.336], ["H", 0.5, 0.8333, 0.336], ["H", 0.6667, 0.6667, 0.336], ["H", 0.6667, 0.1667, 0.336], ["H", 0.8333, 0.5, 0.336], ["H", 0.0, 0.8333, 0.336], ["H", 1.0, 0.3333, 0.336], ["Ga", 0.9968, 0.4986, 0.9989], ["Ga", 0.1665, 0.8292, 0.9997], ["Ga", 0.0018, 0.9996, 0.9982], ["Ga", 0.1693, 0.3395, 0.0016], ["Ga", 0.3324, 0.6679, 0.0019], ["Ga", 0.3313, 0.1668, 0.0009], ["Ga", 0.506, 0.5013, 0.0027], ["Ga", 0.6632, 0.8341, 0.0003], ["Ga", 0.5003, 0.0025, 0.999], ["Ga", 0.6681, 0.3331, 0.001], ["Ga", 0.8339, 0.6703, 0.0022], ["Ga", 0.8371, 0.1673, 0.9965], ["N", 0.1633, 0.6624, 0.0139], ["N", 0.3329, 0.9996, 0.0132], ["N", 0.1636, 0.1676, 0.0131], ["N", 0.3382, 0.503, 0.0144], ["N", 0.4993, 0.8364, 0.0137], ["N", 0.5008, 0.3311, 0.0143], ["N", 0.6681, 0.6715, 0.0147], ["N", 0.835, 0.0006, 0.0119], ["N", 0.671, 0.1667, 0.0124], ["N", 0.8328, 0.5017, 0.0138], ["N", 0.0035, 0.837, 0.0134], ["N", 0.9982, 0.3333, 0.0129], ["Ga", 0.1655, 0.6658, 0.0545], ["Ga", 0.3336, 0.9996, 0.0541], ["Ga", 0.1656, 0.1662, 0.0543], ["Ga", 0.3338, 0.5005, 0.0551], ["Ga", 0.5002, 0.8343, 0.0545], ["Ga", 0.5001, 0.3326, 0.055], ["Ga", 0.667, 0.6679, 0.0552], ["Ga", 0.8342, 0.0009, 0.0535], ["Ga", 0.6677, 0.1661, 0.0537], ["Ga", 0.8337, 0.5001, 0.0546], ["Ga", 0.0012, 0.8348, 0.0544], ["Ga", 0.9987, 0.333, 0.0539], ["N", 0.0, 0.5, 0.0679], ["N", 0.1667, 0.8333, 0.0679], ["N", 0.0, 0.0, 0.0679], ["N", 0.1667, 0.3333, 0.0679], ["N", 0.3333, 0.6667, 0.0679], ["N", 0.3333, 0.1667, 0.0679], ["N", 0.5, 0.5, 0.0679], ["N", 0.6667, 0.8333, 0.0679], ["N", 0.5, 0.0, 0.0679], ["N", 0.6667, 0.3333, 0.0679], ["N", 0.8333, 0.6667, 0.0679], ["N", 0.8333, 0.1667, 0.0679], ["Ga", 0.0, 0.5, 0.109], ["Ga", 0.1667, 0.8333, 0.109], ["Ga", 0.0, 0.0, 0.109], ["Ga", 0.1667, 0.3333, 0.109], ["Ga", 0.3333, 0.6667, 0.109], ["Ga", 0.3333, 0.1667, 0.109], ["Ga", 0.5, 0.5, 0.109], ["Ga", 0.6667, 0.8333, 0.109], ["Ga", 0.5, 0.0, 0.109], ["Ga", 0.6667, 0.3333, 0.109], ["Ga", 0.8333, 0.6667, 0.109], ["Ga", 0.8333, 0.1667, 0.109], ["N", 0.1667, 0.6667, 0.1225], ["N", 0.3333, 1.0, 0.1225], ["N", 0.1667, 0.1667, 0.1225], ["N", 0.3333, 0.5, 0.1225], ["N", 0.5, 0.8333, 0.1225], ["N", 0.5, 0.3333, 0.1225], ["N", 0.6667, 0.6667, 0.1225], ["N", 0.8333, 1.0, 0.1225], ["N", 0.6667, 0.1667, 0.1225], ["N", 0.8333, 0.5, 0.1225], ["N", 0.0, 0.8333, 0.1225], ["N", 1.0, 0.3333, 0.1225], ["Ga", 0.1667, 0.6667, 0.1635], ["Ga", 0.3333, 1.0, 0.1635], ["Ga", 0.1667, 0.1667, 0.1635], ["Ga", 0.3333, 0.5, 0.1635], ["Ga", 0.5, 0.8333, 0.1635], ["Ga", 0.5, 0.3333, 0.1635], ["Ga", 0.6667, 0.6667, 0.1635], ["Ga", 0.8333, 1.0, 0.1635], ["Ga", 0.6667, 0.1667, 0.1635], ["Ga", 0.8333, 0.5, 0.1635], ["Ga", 0.0, 0.8333, 0.1635], ["Ga", 1.0, 0.3333, 0.1635], ["N", 0.0, 0.5, 0.177], ["N", 0.1667, 0.8333, 0.177], ["N", 0.0, 0.0, 0.177], ["N", 0.1667, 0.3333, 0.177], ["N", 0.3333, 0.6667, 0.177], ["N", 0.3333, 0.1667, 0.177], ["N", 0.5, 0.5, 0.177], ["N", 0.6667, 0.8333, 0.177], ["N", 0.5, 0.0, 0.177], ["N", 0.6667, 0.3333, 0.177], ["N", 0.8333, 0.6667, 0.177], ["N", 0.8333, 0.1667, 0.177], ["Ga", 0.0, 0.5, 0.218], ["Ga", 0.1667, 0.8333, 0.218], ["Ga", 0.0, 0.0, 0.218], ["Ga", 0.1667, 0.3333, 0.218], ["Ga", 0.3333, 0.6667, 0.218], ["Ga", 0.3333, 0.1667, 0.218], ["Ga", 0.5, 0.5, 0.218], ["Ga", 0.6667, 0.8333, 0.218], ["Ga", 0.5, 0.0, 0.218], ["Ga", 0.6667, 0.3333, 0.218], ["Ga", 0.8333, 0.6667, 0.218], ["Ga", 0.8333, 0.1667, 0.218], ["N", 0.1667, 0.6667, 0.2315], ["N", 0.3333, 1.0, 0.2315], ["N", 0.1667, 0.1667, 0.2315], ["N", 0.3333, 0.5, 0.2315], ["N", 0.5, 0.8333, 0.2315], ["N", 0.5, 0.3333, 0.2315], ["N", 0.6667, 0.6667, 0.2315], ["N", 0.8333, 1.0, 0.2315], ["N", 0.6667, 0.1667, 0.2315], ["N", 0.8333, 0.5, 0.2315], ["N", 0.0, 0.8333, 0.2315], ["N", 1.0, 0.3333, 0.2315], ["H", 0.3333, 1.0, 0.2529], ["H", 0.1667, 0.1667, 0.2529], ["H", 0.3333, 0.5, 0.2529], ["H", 0.5, 0.8333, 0.2529], ["H", 0.6667, 0.6667, 0.2529], ["H", 0.6667, 0.1667, 0.2529], ["H", 0.8333, 0.5, 0.2529], ["H", 0.0, 0.8333, 0.2529], ["H", 1.0, 0.3333, 0.2529], ["O", 0.4416, 0.1119, 0.6778], ["In", 0.4709, 0.8149, 0.6471], ["O", 0.1279, 0.4051, 0.6795], ["In", 0.964, 0.3379, 0.8705], ["O", 0.6733, 0.4424, 0.9075], ["O", 0.9993, 0.9876, 0.6268], ["O", 0.3189, 0.8434, 0.9116], ["O", 0.4245, 0.6536, 0.9114], ["O", 0.7978, 0.8245, 0.7195], ["O", 0.0029, 0.9943, 0.9574], ["O", 0.566, 0.9051, 0.7406], ["O", 0.344, 0.0229, 0.8619], ["O", 0.2651, 0.719, 0.7404], ["O", 0.969, 0.1385, 0.8854], ["In", 0.825, 0.5251, 0.9402], ["O", 0.1824, 0.3711, 0.9632], ["O", 0.9932, 0.559, 0.7004], ["In", 0.8387, 0.9909, 0.6468], ["O", 0.6598, 0.8339, 0.629], ["In", 0.9514, 0.8683, 0.8021], ["O", 0.9322, 0.9162, 0.8446], ["O", 0.3523, 0.356, 0.913], ["O", 0.5719, 0.5174, 0.8539], ["O", 0.7894, 0.7975, 0.8992], ["O", 0.0523, 0.5576, 0.7857], ["La", 0.6976, 0.2147, 0.8296], ["In", 0.3025, 0.5575, 0.7682], ["O", 0.8, 0.2701, 0.6781], ["O", 0.5811, 0.9591, 0.8388], ["La", 0.4027, 0.9267, 0.7111], ["O", 0.8134, 0.1519, 0.6278], ["O", 0.2786, 0.4718, 0.7279], ["In", 0.5686, 0.202, 0.7675], ["La", 0.5632, 0.4753, 0.8066], ["O", 0.2669, 0.2845, 0.8552], ["O", 0.9574, 0.0809, 0.6832], ["La", 0.3479, 0.5131, 0.8736], ["O", 0.7069, 0.3773, 0.7922], ["O", 0.1461, 0.0806, 0.8052], ["In", 0.4709, 0.2703, 0.7054], ["O", 0.0147, 0.8005, 0.7633], ["O", 0.5291, 0.524, 0.6254], ["O", 0.3342, 0.6668, 0.9631], ["O", 0.2862, 0.6788, 0.8585], ["La", 0.053, 0.6861, 0.6573], ["O", 0.6628, 0.3218, 0.6276], ["La", 0.7584, 0.9532, 0.8701], ["In", 0.8274, 0.3775, 0.7161], ["In", 0.2545, 0.2004, 0.7693], ["O", 0.3352, 0.2258, 0.6264], ["O", 0.3352, 0.6342, 0.6271], ["In", 0.6722, 0.4939, 0.6462], ["O", 0.9765, 0.4938, 0.9603], ["O", 0.4842, 0.2317, 0.8219], ["O", 0.7659, 0.5124, 0.7386], ["O", 0.1673, 0.8124, 0.9618], ["O", 0.5236, 0.5008, 0.9642], ["O", 0.8007, 0.6539, 0.8073], ["In", 0.6223, 0.1488, 0.6533], ["O", 0.8505, 0.6603, 0.6305], ["La", 0.3263, 0.4252, 0.6501], ["O", 0.8545, 0.1694, 0.9572], ["La", 0.6788, 0.1718, 0.9271], ["In", 0.8136, 0.828, 0.9412], ["O", 0.1201, 0.4231, 0.8999], ["La", 0.7665, 0.0317, 0.7151], ["La", 0.5868, 0.873, 0.7877], ["O", 0.614, 0.205, 0.725], ["O", 0.1438, 0.8949, 0.6972], ["O", 0.1248, 0.3093, 0.6259], ["O", 0.8359, 0.9602, 0.7856], ["O", 0.9996, 0.5025, 0.6276], ["In", 0.1174, 0.263, 0.7102], ["In", 0.0722, 0.1336, 0.8455], ["O", 0.6514, 0.8312, 0.9611], ["La", 0.956, 0.2025, 0.7809], ["In", 0.4958, 0.3282, 0.9404], ["In", 0.4195, 0.889, 0.8722], ["O", 0.3275, 0.7129, 0.7972], ["O", 0.492, 0.9897, 0.6263], ["In", 0.137, 0.6324, 0.8275], ["O", 0.309, 0.7425, 0.6795], ["O", 0.0825, 0.1087, 0.7419], ["In", 0.3689, 0.5116, 0.9438], ["O", 0.5905, 0.4704, 0.6868], ["O", 0.3569, 0.0218, 0.7753], ["La", 0.4586, 0.2725, 0.8744], ["O", 0.7004, 0.126, 0.7849], ["O", 0.6076, 0.9619, 0.678], ["O", 0.5998, 0.9534, 0.9021], ["O", 0.2839, 0.2538, 0.6902], ["In", 0.4867, 0.8348, 0.9377], ["O", 0.45, 0.3034, 0.7511], ["O", 0.9685, 0.6539, 0.9085], ["La", 0.8219, 0.6328, 0.8727], ["In", 0.8749, 0.5662, 0.7766], ["La", 0.625, 0.6074, 0.7292], ["In", 0.2014, 0.7892, 0.7739], ["La", 0.0553, 0.2066, 0.932], ["O", 0.5239, 0.6216, 0.7734], ["In", 0.1861, 0.5755, 0.7072], ["O", 0.9344, 0.2699, 0.7335], ["O", 0.8283, 0.6795, 0.9638], ["O", 0.182, 0.8621, 0.6281], ["La", 0.1489, 0.6227, 0.9267], ["La", 0.2404, 0.9827, 0.9319], ["O", 0.4644, 0.1573, 0.9143], ["In", 0.0079, 0.8986, 0.7255], ["O", 0.7506, 0.2257, 0.8777], ["O", 0.9433, 0.2218, 0.8316], ["O", 0.506, 0.0073, 0.9602], ["O", 0.67, 0.3363, 0.9618], ["In", 0.9701, 0.3295, 0.6493], ["O", 0.9497, 0.4991, 0.8491], ["O", 0.1388, 0.8201, 0.8155], ["In", 0.3023, 0.0303, 0.8198], ["O", 0.2133, 0.3544, 0.7852], ["O", 0.3217, 0.1714, 0.9626], ["La", 0.2001, 0.0539, 0.6563]]}, "definitions": "The barrier for holes is the channel's valence edge less the insulator's, and that for electrons is the insulator's conduction edge less the channel's. By our own rule, the glass's valence edge passes over one filled level for every 20 anions, which in oxides usually puts it 0.2 to 0.7 eV under the highest, and with nitrogen can put it further. Its conduction edge passes over up to as many empty levels that are spread over fewer than ten atoms.", "run_times": ["r²SCAN and HSE06 on the channel's crystal (4 atoms): 11 s on 16 vCPUs (Intel Xeon).", "melt, quench and vibrations of the glass with PET-MAD, 6 runs (105 atoms): 1,956 to 1,993 s each on 4 vCPUs (AMD EPYC).", "r²SCAN relaxation of the glass in the DFT code, 6 runs (105 atoms): 412 to 1,468 s each on 16 vCPUs (Intel Xeon).", "levels of the glass in the DFT code, once with HSE06 and twice with dielectric-dependent PBE0, 6 runs (105 atoms): 427 to 1,311 s each on 16 vCPUs (Intel Xeon).", "melt and quench of the insulator on the channel with PET-MAD, 10 runs (287 atoms): 978 to 1,679 s each on 16 vCPUs (AMD EPYC).", "r²SCAN relaxation of the stack in the DFT code, 10 runs (377 atoms): 494 to 1,819 s each on 16 vCPUs (Intel Xeon)."]}